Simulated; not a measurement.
{"formula": "NaAuSe2", "space_group": "P2_1/c", "property": "relaxed structure and formation energy", "method": {"name": "r²SCAN", "program": "dft", "known_error": "On compounds other than oxides and halides in our tests, it missed measured formation enthalpies by 0.06 eV per atom and volumes by 1.6% on average. Its competing phases and elements may have used any of our builds. Put on one zero, their energies agreed within 0.13 meV per atom in nine of ten, but about one magnetic run in fifty ended in another state."}, "notes": ["A learned potential took the relaxation's first steps, and DFT finished it. No distortion of lower symmetry was looked for, except any that an order of spins or orbitals brings, so the crystal may be unstable against one.", "The values with spin–orbit coupling rest on a further run, with no atom moved. All the others leave it out.", "The hull is built from a list of measured and predicted phases of these elements, in the same method. Most of those were relaxed by a learned potential and then loosely by DFT, which in a few left the potential's cell as it was.", "In our tests the cohesive energies of 22 transition metals missed by 0.4 eV per atom on average, and a compound carries its elements' errors in proportion.", "A label such as Se1 counts that element's sites, in the structure's order.", "The formation energy is relative to bcc Na, fcc Au and trigonal Se.", "The gap in r²SCAN is typically 20 to 30% too narrow, by our tests."], "caution": "Some of these results are doubtful; see the notes after them.", "structure": {"cell": {"a": 7.006, "b": 8.467, "c": 6.78, "beta": 104.84}, "sites": [["Na", "4e", 0.23, 0.1317, 0.012], ["Au", "4e", 0.2831, 0.6311, 0.9937], ["Se", "4e", 0.0855, 0.6695, 0.253], ["Se", "4e", 0.4811, 0.0765, 0.7138]], "relaxed_in": "r²SCAN", "before_relaxation": {"source": "a measured one from the Crystallography Open Database", "space_group": "P2_1/c", "cell": {"a": 6.991, "b": 8.374, "c": 6.724, "beta": 105.23}, "sites": [["Na", "4e", 0.225, 0.134, 0.012], ["Au", "4e", 0.2824, 0.6311, 0.9913], ["Se", "4e", 0.0843, 0.6686, 0.2494], ["Se", "4e", 0.4795, 0.0764, 0.7122]]}}, "values": {"formation_energy_eV_per_atom": -0.612, "energy_above_hull_meV_per_atom": 0, "cohesive_energy_eV_per_atom": 3.0, "band_gap_eV": 1.13, "gap_is_direct": false, "least_direct_gap_eV": 1.24, "density_g_per_cm3": 6.46, "volume_Å3_per_atom": 24.3, "magnetic_order": "none", "formation_energy_with_spin_orbit_eV_per_atom": -0.619, "band_gap_with_spin_orbit_eV": 1.11, "least_direct_gap_with_spin_orbit_eV": 1.21, "dimensions_of_bonding": 3, "is_polar": false, "nearest_neighbours_Å": {"Au–Se": 2.47, "Na–Se": 2.95}, "neighbours": {"Na": "6 Se at 2.95 to 3.14 Å [NaSe₆ octahedron, angles 70 to 102°]", "Au": "5 Se (4 at 2.47 to 2.52 and 1 at 3.33 Å) [AuSe₄ square, angles 82 to 95°; 1 more Se at 3.71 Å]", "Se1": "2 Au at 2.50 and 2.52 Å (103° apart) and 3 Na (1 at 2.99, 1 at 3.05 and 1 at 3.12 Å)", "Se2": "3 Au (1 at 2.47, 1 at 2.49 and 1 at 3.33 Å, the nearest two 98° apart) and 3 Na (1 at 2.95, 1 at 3.04 and 1 at 3.14 Å)"}, "shortest_distances_of_other_pairs_Å": {"Au–Au": 3.75, "Na–Na": 3.89, "Na–Au": 3.89}, "lowest_mixture_of_other_formulas": [{"formula": "AuSe", "space_group": "C2/m", "share_of_atoms": 0.357, "formation_energy_eV_per_atom": -0.132, "structure_is_from": "the Materials Project"}, {"formula": "Na3AuSe2", "space_group": "R-3c", "share_of_atoms": 0.321, "formation_energy_eV_per_atom": -1.035, "structure_is_by_analogy": true}, {"formula": "Na5AuSe12", "space_group": "P2_1", "share_of_atoms": 0.321, "formation_energy_eV_per_atom": -0.604, "structure_is_from": "the Materials Project"}], "energy_above_that_mixture_meV_per_atom": -39}, "measured": ["Measured at an unlisted temperature: a = 6.991 Å, b = 8.374 Å, c = 6.724 Å and β = 105.23° (Park and Kanatzidis, Journal of Alloys and Compounds, 1997; COD 1510244). The relaxed volume is 2.4% larger. In the measured cell, the relaxed fractional coordinates put every atom within 0.04 Å of its measured place.", "Measured: volume 23.74 Å³/atom (diffraction)."], "notes_on_the_results": {"notes": ["Through its 6 Se, Na shares edges with 4 Na and 5 Au, and corners with 4 Na (Na–Se–Na 152 to 164°) and 5 Au. Through its 5 Se, Au shares edges with 5 Na and 3 Au, and corners with 5 Na and 2 Au (Au–Se–Au 176°).", "Learned potentials relaxed some other structures of this formula and put them higher, and DFT didn't calculate them, so one may still be lower. The nearest is in space group P4/mbm, and is estimated to lie about 40 meV per atom higher.", "The relaxed crystal is itself among the listed phases, one from the Materials Project, and the Materials Project or the COD lists a sample in its space group.", "No moments survive from a start with parallel spins.", "The band gap is indirect, from Γ to a point near k = (0.11, 0.04, −0.5). The least direct gap lies at a point near k = (0.13, 0, −0.48). Here k is in the reciprocal axes of the conventional cell."]}, "run_times": {"relaxation_and_ground_state": ["r²SCAN single point, 2 runs (16 atoms): 10 s (16 k-points) and 23 s (36 k-points, spin-polarised) on 4 vCPUs (AMD EPYC).", "r²SCAN single point (16 atoms, 120 k-points): 15 s on 16 vCPUs (AMD EPYC).", "r²SCAN relaxation (16 atoms, 36 k-points, 6 steps): 16 s on 16 vCPUs (AMD EPYC).", "r²SCAN single point with band energies, 2 runs (16 atoms, 36 k-points): 10 s (bands at 46 k-points) and 14 s (bands at 73 k-points) on 16 vCPUs (AMD EPYC).", "r²SCAN single point with band energies, 2 runs (16 atoms, 36 k-points, bands at 15 k-points): 19 to 20 s each on 4 vCPUs (AMD EPYC).", "r²SCAN+SOC single point with band energies (16 atoms, 16 k-points, bands at 14 k-points): 20 s on 16 vCPUs (AMD EPYC).", "Together these used 25 vCPU-minutes."]}}